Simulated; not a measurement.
{"formula": "CoWTeO6", "space_group": "P2_12_12", "property": "refractive index and optical absorption", "method": {"name": "r²SCAN+U+rVV10 by independent particles, moved to HSE06's gap, without excitons, local fields, phonons or spin–orbit coupling", "program": "dft", "known_error": "We have no test on magnets, and in our tests on 54 other crystals with direct gaps over 1.2 eV, it missed the refractive index measured below the gap by 3% on average."}, "notes": ["The onsets share the error of HSE06's gap. In our tests on 44 magnetic insulators of 3d metals, HSE06 missed the measured gap, mostly an edge of absorption, by 0.7 eV on average, and was usually too wide.", "Coordinates of k are in the reciprocal axes of the conventional cell.", "The remaining notes are on the crystal's structure and ground state.", "In our tests on oxides, the gap in r²SCAN with a U missed measured ones by 0.5 eV on average, and was about as often too wide as too narrow.", "r²SCAN+U+rVV10 can choose the wrong magnetic order, or give one to a crystal that really has none."], "structure": {"cell": {"a": 5.071, "b": 5.213, "c": 8.72}, "sites": [["Co", "2a", 0, 0, 0.0214], ["W", "2b", 0, 0.5, 0.6922], ["Te", "2b", 0, 0.5, 0.2528], ["O", "4c", 0.1613, 0.2894, 0.571], ["O", "4c", 0.2192, 0.6838, 0.1114], ["O", "4c", 0.2464, 0.1883, 0.2025]], "relaxed_in": "r²SCAN+U+rVV10 (U = 2.3 eV on Co and 3 eV on W)", "starting_structure": "a calculated one from the Open Quantum Materials Database"}, "values": {"refractive_index_at_long_wavelengths": 2.15, "electronic_permittivity": 4.64, "refractive_index_at_589_nm": 2.22, "refractive_index_at_589_nm_by_polarisation": {"along a": 2.25, "along b": 2.3, "along c": 2.11}, "birefringence_at_long_wavelengths": 0.17, "birefringence_at_589_nm": 0.197, "abbe_number": 24, "onset_of_direct_absorption_at_1_per_μm_eV": 4.29, "onset_above_band_gap_eV": 0.21, "onset_of_direct_absorption_at_10_per_μm_eV": 4.57, "direct_absorption_at_589_nm_per_μm": 0, "efficiency_of_an_ideal_solar_cell_0.5_μm_thick_by_direct_absorption_percent": 0.0}, "ground_state": {"method": "r²SCAN+U+rVV10", "program": "dft", "energy_above_hull_meV_per_atom": 57, "magnetic_order": "antiferromagnetic"}, "notes_on_the_results": {"notes": ["Every transition is moved up by 0.71 eV, which makes the least direct gap 4.25 eV, as in HSE06. The band gap in HSE06 is 4.08 eV, and without phonons nothing is absorbed between the two.", "The transition across r²SCAN+U+rVV10's least direct gap, at the zone-boundary point k = (0.5, 0, 0), is weak: its Kane energy 2|p|²/m is 0.21 eV, as a mean over polarisations (0.55 along a, 0.06 along b and 0.01 along c). That is summed over the 2 transitions within about 0.03 eV of the lowest. The first transition at that point whose mean Kane energy is 1 eV or more lies 0.44 eV higher.", "Some polarisation reaches 1 per μm at 4.25 eV, and at 4.43 eV all of them do, a spread of 0.18 eV. By axis, it is first reached at 4.25 eV along a, 4.33 eV along b and 4.43 eV along c.", "Up to 11 eV, the mean ε₂, smoothed by 0.1 eV, has peaks of 4.2 at 5.0 eV, 6.1 at 6.9 eV and 5.9 at 9.1 eV.", "In a magnet one shift for all transitions is crude, and those within an ion's own shell, which colour many such crystals, are missing. Local fields would lower the index and the absorption most for light polarised perpendicular to its layers. In our tests on four layered semiconductors, that index less the one within the layers was 0.2 to 0.6 too high, so a large birefringence may be half the real one, and a small one many times too small or of the wrong sign. If p, d or f levels of W and Te form a band edge, spin–orbit coupling mixes them, which can brighten a weak or forbidden transition, though not one that parity forbids, and can shrink the spread between polarisations."]}, "run_times": {"this_property": ["HSE06 single point with band energies (18 atoms, 24 k-points, bands at 5 k-points, spin-polarised): 41 s on 16 vCPUs (AMD EPYC).", "r²SCAN+U+rVV10 single point with independent-particle optics (18 atoms, 150 k-points, 75-point k-mesh for the optics, 155 bands, k·p interpolation between the k-points, spin-polarised): 41 s on 16 vCPUs (AMD EPYC).", "r²SCAN+U+rVV10 single point with independent-particle optics (18 atoms, 150 k-points, 1 k-point for the optics, 51 empty bands, spin-polarised): 86 s on 16 vCPUs (AMD EPYC).", "Together these used 45 vCPU-minutes."]}}